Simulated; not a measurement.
{"formula": "Na3Cr3MoO8", "space_group": "C2/m", "property": "refractive index and optical absorption", "method": {"name": "r²SCAN+U by independent particles, moved to HSE06's gap, without excitons, local fields, phonons or spin–orbit coupling", "program": "dft", "known_error": "We have no test on magnets, and in our tests on 54 other crystals with direct gaps over 1.2 eV, it missed the refractive index measured below the gap by 3% on average."}, "notes": ["In a magnet one shift for all transitions is crude, and those within an ion's own shell, which colour many such crystals, are missing. Its magnetic order, with its orbitals, has less symmetry than the given structure, and so adds to any difference between polarisations. Domains, or warmth, would average that part out.", "The onsets share the error of HSE06's gap. In our tests on 44 magnetic insulators of 3d metals, HSE06 missed the measured gap, mostly an edge of absorption, by 0.7 eV on average, and was usually too wide.", "The remaining notes are on the crystal's structure and ground state.", "The gap in r²SCAN+U may be too narrow, but a U on Mo or W can also open a gap in a crystal that is really a metal.", "r²SCAN+U can choose the wrong magnetic order, or give one to a crystal that really has none."], "caution": "Some of these results are doubtful; see the notes after them.", "values": {"refractive_index_at_long_wavelengths": 2.09, "electronic_permittivity": 4.36, "refractive_index_at_589_nm": 2.19, "refractive_index_at_589_nm_by_polarisation": {"nearly perpendicular to the ab plane": 1.98, "at 4° from a": 2.28, "along b": 2.29}, "birefringence_at_long_wavelengths": 0.252, "birefringence_at_589_nm": 0.318, "abbe_number": null, "onset_of_direct_absorption_at_1_per_μm_eV": 2.48, "onset_above_band_gap_eV": 0.84, "onset_of_direct_absorption_at_10_per_μm_eV": 3.39, "direct_absorption_at_589_nm_per_μm": 0.071, "efficiency_of_an_ideal_solar_cell_0.5_μm_thick_by_direct_absorption_percent": 7.7}, "structure": {"cell": {"a": 10.462, "b": 5.945, "c": 6.432, "beta": 122.82}, "sites": [["Na", "2a", 0, 0, 0], ["Na", "4e", 0.25, 0.25, 0], ["Cr", "2d", 0, 0.5, 0.5], ["Cr", "4f", 0.25, 0.25, 0.5], ["Mo", "2c", 0, 0, 0.5], ["O", "4i", 0.2366, 0, 0.6964], ["O", "4i", 0.2699, 0, 0.3049], ["O", "8j", 0.0199, 0.2489, 0.3072]], "relaxed_in": "r²SCAN+U (U = 1 eV on Cr and 2.7 eV on Mo)", "starting_structure": "a calculated one from the Alexandria database"}, "ground_state": {"method": "r²SCAN+U", "program": "dft", "energy_above_hull_meV_per_atom": 52, "magnetic_order": "antiferromagnetic"}, "notes_on_the_results": {"notes": ["Those differ slightly, which adds to the error of any difference between the runs, and can by itself fail a check.", "Every transition is moved up by 0.15 eV, which makes the least direct gap 1.65 eV, as in HSE06. That is also its band gap, to within 0.02 eV.", "The transition across r²SCAN+U's least direct gap is forbidden or nearly so: its Kane energy 2|p|²/m is under 0.01 eV. No transition at that point up to 3.0 eV higher has a mean Kane energy of 1 eV.", "Direct absorption that is under 1 per μm, but can still matter in a thick piece, begins at the least direct gap of 1.65 eV.", "Some polarisation reaches 1 per μm at 2.37 eV, and at 3.54 eV all of them do, a spread of 1.17 eV. The first polarisation lies at 16° from a and the last nearly perpendicular to the ab plane, 69° apart. In between, the strongest absorption falls back to 0.89 per μm, at 3.23 eV.", "Up to 9 eV, the mean ε₂, smoothed by 0.1 eV, has peaks of 0.27 at 2.6 eV, 1.4 at 3.5 eV, 1.9 at 4.6 eV and 5.8 at 7.1 eV.", "Light of 589 nm lies above the direct gap, so the index there is the real part of a complex one, which we haven't tested and which can change fast with the wavelength. The mean index rises by 0.0963 from 656 to 486 nm, for an Abbe number of 12.3, which doesn't count, since the crystal absorbs at or near those wavelengths.", "Sunlight (AM1.5G) offers 24.3 mA/cm² above the band gap of 1.64 eV, of which a film 500 nm thick on a mirror, with no reflection at its front, absorbs 6.4. With only the radiative loss of a perfect absorber with that gap, a film's efficiency would be 7.7%.", "HSE06 can hold up moments and open a false gap in a compound of a 4d or 5d metal that is really a metal, as many ruthenates and molybdates are.", "The remaining notes are on the crystal's structure and ground state.", "In rougher runs, whose k-points may differ, another magnetic order lies only 2.3 meV per Cr or Mo atom above the one that is given, and has a gap in r²SCAN+U that is about 0.4 eV narrower.", "In its magnetic order, a distortion shifts atoms by up to 0.02 Å, which is averaged out in the structure that is given."]}, "run_times": {"this_property": ["HSE06 single point with band energies, 2 runs (30 atoms, 24 k-points, bands at 4 k-points, spin-polarised): 45 to 46 s each on 16 vCPUs (AMD EPYC).", "PBEsol+U single point (30 atoms, 8 k-points, spin-polarised): 38 s on 4 vCPUs (Intel Xeon).", "PBEsol+U search for the lowest filling of the orbitals (30 atoms, 8 k-points, spin-polarised, light settings): 1.7 min on 4 vCPUs (Intel Xeon).", "PBEsol+U single point (30 atoms, 8 k-points, spin-polarised): 20 s on 4 vCPUs (Intel Xeon).", "r²SCAN+U single point with independent-particle optics (30 atoms, 120 k-points, 60-point k-mesh for the optics, 249 bands, k·p interpolation between the k-points, spin-polarised): 77 s on 16 vCPUs (AMD EPYC).", "r²SCAN+U single point with independent-particle optics (30 atoms, 120 k-points, 1 k-point for the optics, 81 empty bands, spin-polarised): 87 s on 16 vCPUs (AMD EPYC).", "Together these used 79 vCPU-minutes."]}}